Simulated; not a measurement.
{"material": "amorphous As₂₃Te₇₇", "family": "selector and phase-change alloys", "design": {"base": "Te", "second": "As", "second_percent": 23, "third": null, "third_percent": 0, "fourth": null, "fourth_percent": 0}, "nominal_atomic_percent": {"As": 23.0, "Te": 77.0}, "method": "One cell of this glass. A learned potential (a NEP) made a melt of about 100 atoms at 1400 K. The DFT code then cooled it on r²SCAN+rVV10's own forces, from 1200 to 300 K at 14 K/ps under 0.3 GPa, at Γ, with large-core PAW datasets, a cutoff of 300 eV, a smearing of 0.15 eV, steps of 12 fs and a loose convergence of the electrons. It then relaxed the atoms and the volume at 0 K, with its usual datasets. One cell's values scatter about the glass's. The load was chosen to bring six trial glasses near their measured densities when a learned potential cooled them. So fast a quench leaves more disorder than a real glass has, and the composition may really crystallise or unmix. The DFT code calculated the cells in r²SCAN+rVV10 at Γ, without spin. A cell counts as relaxed if no force is over 0.15 eV/Å. A learned potential proposes how the ions follow a strain or a field, and directions in which it slides are pinned. That can leave one cell's modulus a fifth too high. The moduli are Voigt's averages, an upper bound. Neighbours are counted within 0.4 Å of the sum of their covalent radii but not across four-membered rings, and their means are over the atoms. The mean bond length averages each kind of bond's median. The formation energy is from the elements' crystals, in the same build and at the same cutoff but on their own k-meshes, with no correction. The electrons' responses are plain r²SCAN's. ε∞ and the Born charges are by perturbation theory, on a shifted 2×2×2 mesh. The spectrum is the DFT code's, of independent electrons on a 2×2×2 mesh, with the empty bands raised by HSE06's shift. Tauc's line is fitted where α is 100,000 to 400,000 per cm. The index is at 1550 nm, from that spectrum alone. The index leaves out the defects' absorption, below the Tauc gap or under 0.25 eV in r²SCAN. From that cut up to the foot of the range of Tauc's fit, or to 0.2 eV above the cut if that is higher, ε₂ is capped by a curve of Tauc's form, (1 − cut/E)², which is scaled to meet the spectrum there, so that ε₂ falls to zero with no step. That shape is a choice. The cut, and the share of ε₂ that the cap keeps, are the whole glass's. A nearly gapless cell's index can be a fifth from the others'. The gap between a cell's HSE06 levels is left out where its gap at Γ in r²SCAN+rVV10 is under 0.25 eV, as such a cell may have a lower state with spin.", "check_against_measurements": "None of these values has been checked against measurements.", "atoms_in_the_cell": {"As": 22, "Te": 75}, "density_g_per_cm3": 5.509, "youngs_modulus_gpa": null, "mean_coordination": 2.289, "mean_bond_length_angstrom": 2.716, "formation_energy_ev_per_atom": 0.111, "refractive_index": 4.35, "tauc_gap_ev": 0.775, "bulk_modulus_gpa": null, "shear_modulus_gpa": null, "hse06_gap_between_levels_at_gamma_ev": null, "failures": ["It gave no response to a field. Its gap in r²SCAN is under 0.25 eV, at Γ or on a 2×2×2 mesh, which is too narrow for a response to a field."], "structure_relaxed_by_dft": {"cubic_cell_side_angstrom": 15.01, "positions_angstrom": {"As": [[7.786, 8.423, 2.004], [0.756, 10.251, 0.661], [14.883, 7.655, 9.815], [12.761, 4.738, 11.51], [1.304, 1.267, 11.207], [8.644, 14.687, 12.104], [9.559, 8.079, 11.557], [8.896, 14.316, 3.903], [13.362, 11.46, 9.716], [4.405, 0.306, 9.35], [12.02, 8.488, 11.747], [1.123, 11.427, 5.761], [9.728, 11.243, 3.605], [4.989, 8.061, 8.234], [10.151, 12.991, 11.121], [3.813, 10.031, 14.155], [7.959, 12.268, 4.964], [5.975, 11.979, 3.449], [14.508, 10.06, 4.465], [1.721, 8.629, 14.014], [9.787, 2.54, 10.581], [12.559, 6.758, 10.066]], "Te": [[0.263, 5.942, 7.843], [13.548, 11.803, 2.739], [3.313, 13.977, 0.572], [13.147, 1.029, 12.797], [9.899, 7.636, 0.626], [3.014, 14.884, 5.118], [14.312, 1.522, 5.767], [12.759, 4.114, 1.227], [9.052, 8.759, 4.404], [8.982, 6.184, 13.301], [5.57, 14.362, 6.07], [9.718, 9.618, 7.829], [6.69, 13.995, 0.41], [8.482, 2.843, 1.448], [10.768, 11.837, 13.393], [8.653, 10.17, 12.908], [6.498, 6.2, 2.813], [8.058, 0.718, 9.759], [14.324, 10.641, 12.014], [10.948, 1.794, 14.386], [6.291, 9.167, 10.266], [5.158, 3.759, 8.404], [13.485, 4.081, 5.282], [0.563, 14.062, 14.978], [10.093, 5.305, 2.725], [10.392, 3.211, 4.725], [6.597, 4.13, 14.919], [5.715, 8.23, 13.968], [14.191, 6.364, 2.215], [8.006, 4.572, 10.755], [2.374, 6.472, 0.392], [6.46, 2.901, 12.435], [9.771, 0.38, 6.188], [14.971, 2.926, 0.022], [6.64, 0.53, 3.513], [5.473, 9.767, 4.848], [2.003, 3.775, 11.371], [11.02, 3.394, 8.409], [12.837, 7.264, 13.883], [0.138, 0.837, 2.144], [0.394, 13.058, 9.2], [4.833, 3.692, 4.135], [7.33, 11.103, 8.632], [7.7, 6.239, 6.147], [11.557, 7.509, 3.959], [2.689, 9.302, 8.424], [8.084, 3.488, 6.313], [14.466, 13.274, 6.568], [11.923, 14.88, 10.559], [4.495, 12.865, 8.537], [10.299, 12.996, 7.606], [0.022, 5.242, 12.769], [1.9, 1.049, 8.603], [4.083, 1.622, 0.191], [1.338, 8.982, 2.922], [4.102, 5.997, 9.585], [1.999, 7.598, 6.35], [4.09, 6.055, 13.289], [7.141, 11.257, 1.168], [3.218, 3.066, 6.559], [3.711, 10.865, 11.614], [13.797, 9.378, 8.147], [2.27, 12.663, 3.719], [12.599, 0.469, 3.191], [3.646, 0.177, 11.9], [9.483, 6.898, 8.215], [1.458, 12.456, 12.221], [4.374, 8.017, 2.977], [11.618, 11.977, 5.312], [0.83, 5.157, 4.113], [2.913, 3.222, 2.195], [13.617, 3.317, 9.452], [11.183, 14.536, 0.912], [13.187, 9.73, 0.764], [6.498, 13.309, 12.674]]}}, "notes_on_the_results": {"why_null": "Values of hse06_gap_between_levels_at_gamma_ev that aren't known to be sound are left out. Values of youngs_modulus_gpa, bulk_modulus_gpa and shear_modulus_gpa that aren't known to be sound are left out."}, "run_times": ["melt and quench on a learned NEP in LAMMPS, and an anneal on PET-MAD-S 1.6, of which only 4 hot melts are used here, 6 runs (97 to 103 atoms): 980 to 1,269 s each on 4 vCPUs (AMD EPYC).", "r²SCAN+rVV10 dynamics in the DFT code, for one of a quench's four stages, 16 runs (97 to 103 atoms): 142 to 230 s each on one H100.", "r²SCAN+rVV10 relaxation, 4 runs (97 to 103 atoms): 447 to 720 s each on 8 vCPUs (AMD EPYC, Intel Xeon).", "r²SCAN optical spectrum and HSE06 levels in the DFT code, 4 runs (97 to 103 atoms): 155 to 479 s each on 16 vCPUs (AMD EPYC, Intel Xeon).", "r²SCAN+rVV10 elastic constants in the DFT code, with the ions' moves proposed by the learned potential PET-MAD-S 1.6, 4 runs (97 to 103 atoms): 260 to 777 s each on 16 vCPUs (AMD EPYC, Intel Xeon).", "r²SCAN response to a field in the DFT code, 3 runs (97 to 103 atoms): 25 to 26 s each on one H100.", "r²SCAN+rVV10 force constants in the DFT code, along moves proposed by the learned potential PET-MAD-S 1.6, 3 runs (97 to 103 atoms): 184 to 257 s each on 16 vCPUs (AMD EPYC, Intel Xeon)."]}